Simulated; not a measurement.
{"formula": "Sb3O2S3", "space_group": "I4/mmm", "property": "electric field gradients and quadrupole couplings", "method": {"name": "r²SCAN+rVV10", "program": "dft", "known_error": "In our tests on 74 crystals, 83 quadrupole couplings of various elements lay typically 10% from the measured ones, and within 25% four times in five, though small ones can be far off."}, "notes": ["The gradients are for atoms at rest. Vzz is the tensor's principal value of largest size. A coupling is the size of eQVzz/h, for the isotope's tabulated quadrupole moment Q (Stone, IAEA, INDC(NDS)-0833, 2021). A site's number counts its element's sites in the structure's order.", "Spin–orbit coupling is left out, which can move the gradients at and beside Sb. In our tests it moved some heavy elements' by next to nothing, and Bi's in Bi₂Se₃ by over half."], "caution": "Some of these results are doubtful; see the notes after them.", "structure": {"cell": {"a": 3.828, "c": 41.307}, "sites": [["Sb", "4e", 0, 0, 0.0562], ["Sb", "4e", 0, 0, 0.2055], ["Sb", "4e", 0, 0, 0.3846], ["O", "8g", 0, 0.5, 0.0858], ["S", "4e", 0, 0, 0.1472], ["S", "4e", 0, 0, 0.2881], ["S", "4e", 0, 0, 0.4752]], "relaxed_in": "r²SCAN+rVV10", "starting_structure": "a guess, made by putting other elements into another crystal's structure, and relaxing or resizing it with learned potentials"}, "values": {"sites": {"Sb1": {"Vzz_1e21_V_per_m2": -5.8, "asymmetry": 0.0, "Vzz_axis": "along c", "isotope": "121Sb", "quadrupole_coupling_size_MHz": 76.2, "highest_NQR_line_MHz": 22.9}, "Sb2": {"Vzz_1e21_V_per_m2": -13.4, "asymmetry": 0.0, "Vzz_axis": "along c (towards a neighbouring S)", "isotope": "121Sb", "quadrupole_coupling_size_MHz": 176, "highest_NQR_line_MHz": 52.9}, "Sb3": {"Vzz_1e21_V_per_m2": -6.3, "asymmetry": 0.0, "Vzz_axis": "along c", "isotope": "121Sb", "quadrupole_coupling_size_MHz": 82.8, "highest_NQR_line_MHz": 24.8}, "O": {"Vzz_1e21_V_per_m2": -0.97, "asymmetry": 0.8, "isotope": "17O", "quadrupole_coupling_size_MHz": 0.598, "highest_NQR_line_MHz": 0.163}, "S1": {"Vzz_1e21_V_per_m2": 9.66, "asymmetry": 0.0, "isotope": "33S", "quadrupole_coupling_size_MHz": 16.2, "highest_NQR_line_MHz": 8.1}, "S2": {"Vzz_1e21_V_per_m2": -13.8, "asymmetry": 0.0, "isotope": "33S", "quadrupole_coupling_size_MHz": 23.1, "highest_NQR_line_MHz": 11.5}, "S3": {"Vzz_1e21_V_per_m2": 23.3, "asymmetry": 0.0, "isotope": "33S", "quadrupole_coupling_size_MHz": 39.2, "highest_NQR_line_MHz": 19.6}}}, "ground_state": {"method": "r²SCAN+rVV10", "program": "dft", "energy_above_hull_meV_per_atom": 110, "magnetic_order": "none"}, "notes_on_the_results": {"notes": ["By Löwdin's projections, Sb1's p orbital along the axis of Vzz holds 0.67 electrons, and the two across it 0.62 each on average; Sb2's p orbital along the axis of Vzz holds 0.83 electrons, and the two across it 0.79 each on average; Sb3's p orbital along the axis of Vzz holds 0.66 electrons, and the two across it 0.61 each on average. These counts move charge from anions to cations, so they compare only between sites with like neighbours, and to about 0.03 electron. In our tests an imbalance of under 0.2 electron followed the gradient poorly.", "At O, S1, S2 and S3, a coarser mesh of k-points may change the gradient by up to a quarter, or by 0.04 × 10²¹ V/m² where it is small.", "Where the asymmetry is near 1, Vzz's sign and axis say little.", "The remaining notes are on the crystal's structure and ground state.", "The ground state's bands, in r²SCAN+rVV10, touch or overlap only slightly, and that functional can close a real gap."]}, "run_times": {"this_property": ["r²SCAN+rVV10 single point with electric field gradients, 2 runs (16 atoms): 15 s (324 k-points) and 24 s (648 k-points) on 16 vCPUs (AMD EPYC).", "r²SCAN+rVV10 single point (16 atoms, 324 k-points): 19 s on 16 vCPUs (AMD EPYC).", "Together these used 15 vCPU-minutes."]}}